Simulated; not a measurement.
{"formula": "SbNS", "space_group": "P2_1/c", "property": "spin–orbit splittings at the band edges", "method": {"name": "r²SCAN with spin–orbit coupling", "program": "dft", "known_error": "In our tests on 11 semiconductors with no atom heavier than tellurium, r²SCAN's split-off energies were typically 5% under the measured ones (in Carrier and Wei, arXiv:cond-mat/0403409), while its gaps are usually too narrow, and its spin splittings have had only one test against measurement (Sakano et al., arXiv:1205.3005)."}, "notes": ["The bands, and so the gap, were made self-consistent with spin–orbit coupling, with no atom moved.", "The crystal has an inversion, which with time reversal keeps every level twofold, so no band's spins are split.", "Coordinates of k are in the reciprocal axes of the conventional cell.", "The remaining notes are on the crystal's structure and ground state.", "The gap in r²SCAN+rVV10 is typically 20 to 30% too narrow, by our tests."], "caution": "The crystal's structure or ground state is in some doubt; see the notes after the results.", "structure": {"cell": {"a": 11.352, "b": 5.011, "c": 8.609, "beta": 131.83}, "sites": [["Sb", "4e", 0.0964, 0.1656, 0.1858], ["N", "4e", 0.4972, 0.1066, -0.016], ["S", "4e", 0.1563, 0.6841, 0.9346]], "relaxed_in": "r²SCAN+rVV10", "starting_structure": "a calculated one from the Alexandria database"}, "values": {"r²SCAN_gap_without_the_coupling_eV": 1.52, "r²SCAN_gap_with_the_coupling_eV": 1.42, "valence_top_at": "zone-boundary point k = (0.5, 0.5, −0.5)", "conduction_bottom_at": "Γ", "valence_spin_splitting_meV": 0, "valence_spin_splitting_coefficient_α_eV_Å": 0, "conduction_spin_splitting_meV": 0, "conduction_spin_splitting_coefficient_α_eV_Å": 0}, "ground_state": {"method": "r²SCAN+rVV10", "program": "dft", "energy_above_hull_meV_per_atom": 90, "magnetic_order": "none"}, "notes_on_the_results": {"notes": ["Without the coupling, neither edge is a threefold level that lies clear of the other bands, so no split-off energy is given.", "The remaining notes are on the crystal's structure and ground state.", "The crystal's relaxation moved far from the starting structure."]}, "run_times": {"this_property": ["r²SCAN single point, 2 runs (12 atoms): 10 s (24 k-points) and 28 s (120 k-points) on 4 vCPUs (Intel Xeon).", "r²SCAN single point with band energies, 2 runs (12 atoms, 24 k-points): 7 s (bands at 84 k-points) and 7 s (bands at 49 k-points) on 16 vCPUs (AMD EPYC).", "r²SCAN single point with band energies, 4 runs (12 atoms, 24 k-points): from 7 s (bands at 6 k-points) to 9 s (bands at 8 k-points) on 4 vCPUs (Intel Xeon), summing to 34 s.", "r²SCAN+SOC single point with band energies (12 atoms, 24 k-points, with a search for the band edges over many further k-points): 12 s on 16 vCPUs (AMD EPYC).", "Together these used 12 vCPU-minutes."]}}